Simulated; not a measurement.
{"formula": "K3TlBr4", "space_group": "I4/mmm", "property": "refractive index and optical absorption", "method": {"name": "r²SCAN with spin–orbit coupling, by independent particles, with the shift that would give HSE06's gap without the coupling, and without excitons, local fields or phonons", "program": "dft", "known_error": "In our tests it missed 15 measured gaps of compounds of Tl, Pb or Bi by 0.4 eV on average, mostly too low, and eight refractive indices were 4% too high."}, "notes": ["Each transition is smeared by 0.1 eV, which limits how well an onset is placed.", "In our tests on five halides of Tl or Pb, HSE06's gap with the coupling was 0.4 to 1.0 eV narrower than the measured one.", "The remaining notes are on the crystal's structure and ground state.", "Without spin–orbit coupling, the gap in r²SCAN+rVV10 of a halide of Tl or Pb is typically about 10% too narrow.", "With spin–orbit coupling a gap in r²SCAN+rVV10 is usually too narrow, so it needn't be nearer the real one than the gap without."], "values": {"refractive_index_at_long_wavelengths": 1.8, "electronic_permittivity": 3.23, "refractive_index_at_589_nm": 1.86, "refractive_index_at_589_nm_by_polarisation": {"across c": 1.88, "along c": 1.82}, "birefringence_at_long_wavelengths": 0.039, "birefringence_at_589_nm": 0.06, "abbe_number": 16, "onset_of_direct_absorption_at_1_per_μm_eV": 3.39, "onset_above_band_gap_eV": 0.0, "onset_of_direct_absorption_at_10_per_μm_eV": 4.2, "direct_absorption_at_589_nm_per_μm": 0, "efficiency_of_an_ideal_solar_cell_0.5_μm_thick_by_direct_absorption_percent": 1.8}, "structure": {"cell": {"a": 6.555, "c": 13.122}, "sites": [["K", "2a", 0, 0, 0], ["K", "4d", 0, 0.5, 0.25], ["Tl", "2b", 0, 0, 0.5], ["Br", "4c", 0, 0.5, 0], ["Br", "4e", 0, 0, 0.2472]], "relaxed_in": "r²SCAN+rVV10", "starting_structure": "a calculated one from the Alexandria database"}, "ground_state": {"method": "r²SCAN+rVV10", "program": "dft", "energy_above_hull_meV_per_atom": 7, "magnetic_order": "none"}, "notes_on_the_results": {"notes": ["Every transition is moved up by 0.36 eV, which without the coupling would make the least direct gap 3.98 eV, as in HSE06. The coupling narrows r²SCAN's least direct gap by 0.60 eV, to 3.03 eV, which the shift makes 3.39 eV. It narrows r²SCAN's band gap by 0.58 eV, and the same change turns the 3.97 eV in HSE06 into 3.39 eV.", "Some polarisation reaches 1 per μm at 3.39 eV, and at 3.78 eV all of them do, a spread of 0.39 eV. By axis, it is first reached at 3.39 eV across c and 3.78 eV along c.", "Up to 10 eV, the mean ε₂, smoothed by 0.1 eV, has peaks of 2.2 at 4.5 eV, 2.7 at 5.5 eV, 2.7 at 6.5 eV and 3.6 at 9.0 eV.", "Without the coupling, by the same functional and shift, absorption would reach 1 per μm at 3.98 eV, which is 0.01 eV above its band gap of 3.97 eV; the spread between polarisations would be 0.56 eV; the index at 589 nm would be 1.83; the Abbe number would be 19.9; a film's efficiency would be 0.0%."]}, "run_times": {"this_property": ["r²SCAN single point, 2 runs (8 atoms): 5 s (32 k-points) and 6 s (147 k-points) on 4 vCPUs (AMD EPYC).", "r²SCAN single point with band energies, 2 runs (8 atoms, 32 k-points): 5 s (bands at 18 k-points) and 7 s (bands at 41 k-points) on 4 vCPUs (AMD EPYC).", "HSE06 single point with band energies (8 atoms, 16 k-points, bands at 2 k-points): 11 s on 16 vCPUs (Intel Xeon).", "r²SCAN+SOC single point with band energies (8 atoms, 32 k-points, with a search for the band edges over many further k-points): 20 s on 16 vCPUs (Intel Xeon).", "r²SCAN+SOC single point with independent-particle optics (8 atoms, 75 k-points, 9,375-point k-mesh for the optics, 166 bands): 16 min on 16 vCPUs (Intel Xeon).", "r²SCAN single point with independent-particle optics (8 atoms, 75 k-points, 9,375-point k-mesh for the optics, 83 bands): 43 s on 16 vCPUs (AMD EPYC).", "r²SCAN single point with independent-particle optics (8 atoms, 75 k-points, 83 bands, k·p interpolation between the k-points): 22 s on 4 vCPUs (AMD EPYC).", "Together these used 4.6 vCPU-hours."]}}